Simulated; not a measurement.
{"material": "Ag(001) on LiTaO₃(10−10) (lithium niobate structure)", "family": "metal films on oxides and halides", "design": {"metal": "Ag(001)", "substrate": "LiTaO3(10-10)"}, "interface": "Ag(001) on LiTaO₃(10−10) (lithium niobate structure)", "metal_structure": "fcc", "model": "A clean film on a clean face, at 0 K. It is strained to a common cell with at least six of its atoms to a layer, and never to a smaller one or a multiple of that, even where the two lattices match, so it usually meets the face at many different sites. The work of adhesion is the work to part them, or twice the metal's surface energy if that is less. The contact angle follows from it by the Young–Dupré equation.", "method": "r²SCAN+rVV10 with PAW at 450 eV, in the DFT code. The learned potential PET-MAD searched for the face's reconstruction and the film's placing, and DFT relaxed the lowest that it found, with the ceramic's lower half held and the film's outer layers rigid. There is no dipole correction. Each material's crystal and surface energy, and an insulator's band edges, were calculated once beforehand, and aren't among this design's timed runs.", "check_against_measurements": {"summary": "The work of adhesion was compared with published wetting, mostly read at second hand (Harding 1970, Ogino 1973, Li 1992, Gladkikh 2015, and others). Nearly all is of liquid drops, whose works were divided by 0.78, the median ratio of the liquids' measured tensions to the calculated surface energies. On 46 pairs, changes were 0.73 J/m² off, against 0.84 for predicting none, but changes of substrate alone were no better than predicting none, and Fe, Co and Ni on silica came out about 1 J/m² too low. So the least change is supported only for a change of metal. A single contact angle, fitted to all pairs, does better, at 0.60. Pairs that reacted in the laboratory were left out, though some are allowed here, such as Ti on MgO. The angle was not scored, and the height and the barrier are unchecked. Three pairs that were found later, on Y₂O₃ and BaTiO₃, were missed by 0.4 to 0.6 J/m², and leave those figures nearly as they are. Only 16 of the listed crystals were compared, so the rest are unchecked, as are films of Sb, Bi and compounds.", "properties": {"work of adhesion": {"bar": "missed, with an error in a change of 0.73 J/m² where at most 0.45 was allowed, and 73% of signs right where 80% were needed", "least_change_taken_as_resolved": "0.8 J/m²"}}, "failed": {"a work of adhesion's change between two substrates": "an error in a change of 0.68 J/m², against a bar of 0.45 and 0.60 for predicting no change"}}, "warnings": ["There is no Hubbard U, and no spin unless the metal is a magnet, so electrons that pass to the oxide's cations are poorly described."], "work_of_adhesion_J_per_m2": 0.67, "work_to_part_J_per_m2": 0.67, "work_to_part_before_sides_relax_J_per_m2": 1.03, "work_to_part_by_PET_MAD_J_per_m2": 0.28, "given_back_as_sides_relax_J_per_m2": {"film": 0.02, "ceramic": 0.34}, "contact_angle_degrees": 119, "metal_surface_energy_J_per_m2": 1.29, "ceramic_surface_energy_mean_of_both_faces_J_per_m2": 1.66, "first_layer_above_highest_ceramic_atom_angstrom": 1.97, "first_layer_to_nearest_ceramic_atom": {"Ag–O": {"least_angstrom": 2.29, "mean_angstrom": 2.67, "film_atoms": 17, "film_atoms_near_the_least": 10, "near_means_within_angstrom": 0.35}, "Ag–Li": {"least_angstrom": 2.74, "mean_angstrom": 3.31, "film_atoms": 17, "film_atoms_near_the_least": 7, "near_means_within_angstrom": 0.35}, "Ag–Ta": {"least_angstrom": 2.99, "mean_angstrom": 3.42, "film_atoms": 17, "film_atoms_near_the_least": 9, "near_means_within_angstrom": 0.35}}, "in_the_top_angstrom_of_a_cell_of_the_bare_face": "4 O and 2 Li", "area_angstrom2": 140.8, "film_principal_strains": [0.0191, -0.0213], "angle_as_laid_between_film_shortest_in_plane_bond_and_face_shortest_repeat_degrees": 33.9, "k_mesh": [3, 2, 1], "electron_barrier_with_HSE06_edges_eV": 1.49, "ceramic_HSE06_gap_on_its_mesh_eV": 5.48, "barrier_range_over_the_middle_atoms_eV": 1.38, "barrier_definition": "The bulk's HSE06 conduction edge, lined up on the electrostatic potential at the slab's middle atoms, less the slab's r²SCAN+rVV10 Fermi level. The range is the span of those atoms' line-ups. That span is between single sites of a thin, relaxed slab, and isn't the mean's error. In 173 test designs the innermost atoms alone moved the mean by at most about 0.25 eV.", "bulk_HSE06_and_r2SCAN_edges_seconds_on_16_CPUs": 25, "crystals": ["LiTaO₃ is indexed in R3c, with a = 5.116 Å, c = 13.763 Å, as DFT relaxed it. It started from the Crystallography Open Database's entry 2101846, which PET-MAD relaxed first."], "structure_relaxed_by_PET_MAD": {"cell_angstrom": [[3.565, -9.59, 0.0], [14.683, 0.0, 0.0], [0.0, 0.0, 28.297]], "elements": ["O", "O", "O", "O", "O", "O", "O", "O", "Li", "Li", "Li", "Li", "Ta", "Ta", "Ta", "Ta", "O", "O", "O", "O", "O", "O", "O", "O", "O", "O", "O", "O", "Li", "Li", "Li", "Li", "Ta", "Ta", "Ta", "Ta", "O", "O", "O", "O", "O", "O", "O", "O", "O", "O", "O", "O", "Li", "Li", "Li", "Li", "Ta", "Ta", "Ta", "Ta", "O", "O", "O", "O", "O", "O", "O", "O", "O", "O", "O", "O", "Li", "Li", "Li", "Li", "Ta", "Ta", "Ta", "Ta", "O", "O", "O", "O", "O", "O", "O", "O", "O", "O", "O", "O", "Li", "Li", "Li", "Li", "Ta", "Ta", "Ta", "Ta", "O", "O", "O", "O", "O", "O", "O", "O", "O", "O", "O", "O", "Li", "Li", "Li", "Li", "Ta", "Ta", "Ta", "Ta", "O", "O", "O", "O", "Ag", "Ag", "Ag", "Ag", "Ag", "Ag", "Ag", "Ag", "Ag", "Ag", "Ag", "Ag", "Ag", "Ag", "Ag", "Ag", "Ag", "Ag", "Ag", "Ag", "Ag", "Ag", "Ag", "Ag", "Ag", "Ag", "Ag", "Ag", "Ag", "Ag", "Ag", "Ag", "Ag", "Ag", "Ag", "Ag", "Ag", "Ag", "Ag", "Ag", "Ag", "Ag", "Ag", "Ag", "Ag", "Ag", "Ag", "Ag", "Ag", "Ag", "Ag", "Ag", "Ag", "Ag", "Ag", "Ag", "Ag", "Ag", "Ag", "Ag", "Ag", "Ag", "Ag", "Ag", "Ag", "Ag", "Ag", "Ag"], "positions_angstrom": [[2.178, -5.12, 5.5], [0.395, -0.324, 5.5], [10.102, -6.69, 5.5], [8.32, -1.895, 5.5], [11.393, -3.023, 6.428], [13.176, -7.818, 6.428], [5.548, -7.052, 6.429], [3.766, -2.257, 6.429], [11.928, -6.438, 6.149], [10.146, -1.643, 6.149], [5.506, -8.912, 6.149], [3.724, -4.116, 6.149], [9.339, -7.655, 6.781], [7.557, -2.86, 6.781], [15.652, -4.887, 6.781], [13.87, -0.092, 6.781], [7.039, -4.629, 6.499], [8.821, -9.424, 6.499], [14.104, -3.885, 6.499], [15.887, -8.68, 6.499], [8.057, -6.739, 7.792], [6.275, -1.944, 7.792], [13.497, -1.622, 7.793], [15.279, -6.417, 7.793], [3.728, -8.656, 8.012], [1.946, -3.861, 8.012], [8.966, -2.998, 8.012], [10.749, -7.793, 8.012], [15.285, -2.434, 8.211], [17.068, -7.229, 8.211], [8.882, -4.957, 8.21], [7.1, -0.162, 8.21], [12.504, -3.474, 7.727], [14.286, -8.269, 7.727], [6.096, -5.986, 7.727], [4.314, -1.19, 7.727], [12.175, -5.362, 7.999], [10.392, -0.567, 7.999], [4.614, -4.77, 8.0], [6.396, -9.566, 8.0], [11.455, -2.828, 9.244], [13.237, -7.624, 9.244], [5.724, -7.16, 9.244], [3.942, -2.364, 9.244], [7.327, -4.769, 9.415], [9.11, -9.564, 9.415], [14.231, -3.591, 9.415], [16.013, -8.386, 9.415], [7.83, -8.005, 9.463], [6.048, -3.21, 9.463], [14.281, -5.607, 9.463], [12.498, -0.812, 9.463], [5.035, -9.044, 9.463], [3.253, -4.249, 9.463], [11.486, -6.646, 9.463], [9.703, -1.851, 9.463], [2.936, -6.122, 9.662], [1.154, -1.327, 9.662], [10.022, -5.434, 9.662], [8.24, -0.639, 9.662], [3.748, -8.425, 10.779], [1.967, -3.63, 10.792], [9.126, -3.15, 10.796], [10.922, -7.966, 10.784], [12.491, -5.625, 10.853], [10.693, -0.804, 10.838], [4.677, -4.384, 10.854], [6.478, -9.171, 10.854], [11.376, -4.019, 10.706], [13.116, -8.792, 10.709], [4.843, -6.338, 10.69], [3.111, -1.537, 10.719], [8.408, -4.998, 10.871], [6.624, -0.28, 10.868], [14.86, -2.659, 10.865], [16.666, -7.495, 10.872], [8.107, -6.929, 11.126], [6.194, -2.136, 11.105], [13.331, -1.501, 11.058], [15.164, -6.266, 11.131], [7.206, -4.447, 12.311], [9.036, -9.202, 12.343], [14.39, -3.906, 12.318], [16.132, -8.704, 12.327], [2.895, -6.215, 12.358], [1.061, -1.398, 12.387], [9.934, -5.386, 12.361], [8.112, -0.648, 12.391], [16.306, -4.818, 12.306], [14.496, 0.089, 13.049], [9.924, -7.267, 12.251], [8.156, -2.592, 12.99], [13.777, -5.814, 12.541], [12.018, -1.02, 12.473], [7.338, -8.145, 12.512], [5.515, -3.398, 12.519], [11.381, -2.956, 12.481], [13.089, -7.724, 12.557], [5.577, -7.122, 12.45], [3.766, -2.372, 12.567], [12.376, -5.293, 13.874], [10.595, -0.589, 13.83], [4.799, -4.699, 13.867], [6.531, -9.414, 13.87], [7.955, -7.053, 13.84], [6.312, -2.356, 13.811], [13.281, -1.334, 13.763], [15.041, -6.151, 13.819], [7.852, -5.171, 14.023], [6.22, -0.482, 13.999], [14.396, -2.849, 13.993], [16.144, -7.669, 14.039], [4.249, -6.504, 13.554], [2.427, -1.604, 13.587], [10.769, -4.3, 13.572], [12.589, -9.181, 13.581], [3.458, -7.975, 14.375], [1.581, -2.785, 14.728], [9.208, -3.701, 14.389], [11.185, -8.866, 14.736], [21.606, -16.885, 16.629], [20.429, -9.011, 16.594], [21.094, -13.028, 16.624], [22.752, -10.702, 16.642], [24.488, -8.42, 16.64], [23.413, -14.695, 16.536], [25.083, -12.374, 16.517], [26.908, -10.164, 16.696], [28.666, -7.922, 16.634], [25.731, -16.357, 16.502], [27.508, -14.104, 16.629], [29.252, -11.838, 16.628], [30.989, -9.606, 16.62], [29.874, -15.778, 16.603], [31.533, -13.512, 16.655], [18.638, -11.262, 16.677], [19.207, -15.225, 16.516], [16.017, -7.598, 18.649], [18.376, -9.285, 18.653], [18.978, -13.282, 18.649], [20.719, -11.0, 18.663], [22.465, -8.709, 18.647], [21.321, -14.954, 18.634], [23.082, -12.716, 18.64], [24.814, -10.438, 18.66], [26.569, -8.154, 18.679], [23.688, -16.622, 18.635], [25.428, -14.376, 18.602], [27.152, -12.132, 18.653], [28.936, -9.875, 18.681], [27.768, -16.058, 18.638], [29.518, -13.816, 18.681], [31.304, -11.553, 18.685], [31.908, -15.512, 18.66], [21.623, -16.917, 20.759], [20.415, -9.02, 20.759], [21.019, -12.968, 20.759], [22.771, -10.712, 20.759], [24.524, -8.455, 20.759], [23.375, -14.661, 20.759], [25.128, -12.404, 20.759], [26.88, -10.148, 20.759], [28.632, -7.891, 20.759], [25.732, -16.353, 20.759], [27.484, -14.097, 20.759], [29.236, -11.84, 20.759], [30.989, -9.584, 20.759], [29.841, -15.789, 20.759], [31.593, -13.533, 20.759], [18.662, -11.276, 20.759], [19.266, -15.225, 20.759], [16.004, -7.609, 22.797], [18.36, -9.302, 22.797], [18.964, -13.251, 22.797], [20.717, -10.994, 22.797], [22.469, -8.738, 22.797], [21.321, -14.943, 22.797], [23.073, -12.686, 22.797], [24.826, -10.43, 22.797], [26.578, -8.173, 22.797], [23.677, -16.635, 22.797], [25.43, -14.379, 22.797], [27.182, -12.122, 22.797], [28.934, -9.866, 22.797], [27.786, -16.071, 22.797], [29.538, -13.815, 22.797], [31.291, -11.558, 22.797], [31.895, -15.507, 22.797]]}, "structure_relaxed_by_DFT": {"cell_angstrom": [[3.565, -9.59, 0.0], [14.683, 0.0, 0.0], [0.0, 0.0, 28.297]], "elements": ["O", "O", "O", "O", "O", "O", "O", "O", "Li", "Li", "Li", "Li", "Ta", "Ta", "Ta", "Ta", "O", "O", "O", "O", "O", "O", "O", "O", "O", "O", "O", "O", "Li", "Li", "Li", "Li", "Ta", "Ta", "Ta", "Ta", "O", "O", "O", "O", "O", "O", "O", "O", "O", "O", "O", "O", "Li", "Li", "Li", "Li", "Ta", "Ta", "Ta", "Ta", "O", "O", "O", "O", "O", "O", "O", "O", "O", "O", "O", "O", "Li", "Li", "Li", "Li", "Ta", "Ta", "Ta", "Ta", "O", "O", "O", "O", "O", "O", "O", "O", "O", "O", "O", "O", "Li", "Li", "Li", "Li", "Ta", "Ta", "Ta", "Ta", "O", "O", "O", "O", "O", "O", "O", "O", "O", "O", "O", "O", "Li", "Li", "Li", "Li", "Ta", "Ta", "Ta", "Ta", "O", "O", "O", "O", "Ag", "Ag", "Ag", "Ag", "Ag", "Ag", "Ag", "Ag", "Ag", "Ag", "Ag", "Ag", "Ag", "Ag", "Ag", "Ag", "Ag", "Ag", "Ag", "Ag", "Ag", "Ag", "Ag", "Ag", "Ag", "Ag", "Ag", "Ag", "Ag", "Ag", "Ag", "Ag", "Ag", "Ag", "Ag", "Ag", "Ag", "Ag", "Ag", "Ag", "Ag", "Ag", "Ag", "Ag", "Ag", "Ag", "Ag", "Ag", "Ag", "Ag", "Ag", "Ag", "Ag", "Ag", "Ag", "Ag", "Ag", "Ag", "Ag", "Ag", "Ag", "Ag", "Ag", "Ag", "Ag", "Ag", "Ag", "Ag"], "positions_angstrom": [[2.178, -5.12, 5.5], [0.395, -0.324, 5.5], [10.102, -6.69, 5.5], [8.32, -1.895, 5.5], [11.393, -3.023, 6.428], [13.176, -7.818, 6.428], [5.548, -7.052, 6.429], [3.766, -2.257, 6.429], [11.928, -6.438, 6.149], [10.146, -1.643, 6.149], [5.506, -8.912, 6.149], [3.724, -4.116, 6.149], [9.339, -7.655, 6.781], [7.557, -2.86, 6.781], [15.652, -4.887, 6.781], [13.87, -0.092, 6.781], [7.039, -4.629, 6.499], [8.821, -9.424, 6.499], [14.104, -3.885, 6.499], [15.887, -8.68, 6.499], [8.057, -6.739, 7.792], [6.275, -1.944, 7.792], [13.497, -1.622, 7.793], [15.279, -6.417, 7.793], [3.728, -8.656, 8.012], [1.946, -3.861, 8.012], [8.966, -2.998, 8.012], [10.749, -7.793, 8.012], [15.285, -2.434, 8.211], [17.068, -7.229, 8.211], [8.882, -4.957, 8.21], [7.1, -0.162, 8.21], [12.504, -3.474, 7.727], [14.286, -8.269, 7.727], [6.096, -5.986, 7.727], [4.314, -1.19, 7.727], [12.175, -5.362, 7.999], [10.392, -0.567, 7.999], [4.614, -4.77, 8.0], [6.396, -9.566, 8.0], [11.455, -2.828, 9.244], [13.237, -7.624, 9.244], [5.724, -7.16, 9.244], [3.942, -2.364, 9.244], [7.327, -4.769, 9.415], [9.11, -9.564, 9.415], [14.231, -3.591, 9.415], [16.013, -8.386, 9.415], [7.83, -8.005, 9.463], [6.048, -3.21, 9.463], [14.281, -5.607, 9.463], [12.498, -0.812, 9.463], [5.035, -9.044, 9.463], [3.253, -4.249, 9.463], [11.486, -6.646, 9.463], [9.703, -1.851, 9.463], [2.936, -6.122, 9.662], [1.154, -1.327, 9.662], [10.022, -5.434, 9.662], [8.24, -0.639, 9.662], [3.752, -8.426, 10.775], [1.984, -3.615, 10.78], [9.146, -3.157, 10.781], [10.926, -7.952, 10.786], [12.496, -5.616, 10.812], [10.714, -0.81, 10.789], [4.699, -4.368, 10.803], [6.478, -9.172, 10.798], [11.369, -4.008, 10.724], [13.172, -8.781, 10.743], [4.871, -6.319, 10.698], [3.094, -1.547, 10.735], [8.415, -5.053, 10.872], [6.632, -0.257, 10.876], [14.86, -2.655, 10.872], [16.645, -7.461, 10.876], [8.067, -6.935, 11.067], [6.254, -2.131, 11.085], [13.363, -1.481, 11.078], [15.139, -6.273, 11.06], [7.186, -4.469, 12.262], [8.963, -9.249, 12.277], [14.333, -3.91, 12.269], [16.085, -8.702, 12.261], [2.85, -6.224, 12.39], [1.067, -1.465, 12.437], [9.896, -5.399, 12.412], [8.022, -0.581, 12.497], [16.36, -4.69, 12.797], [14.543, 0.05, 12.782], [9.966, -7.329, 12.751], [8.206, -2.514, 12.867], [13.789, -5.813, 12.492], [11.946, -1.01, 12.494], [7.296, -8.182, 12.474], [5.518, -3.403, 12.487], [11.421, -2.977, 12.48], [13.209, -7.747, 12.503], [5.601, -7.063, 12.409], [3.827, -2.266, 12.522], [12.37, -5.366, 13.778], [10.501, -0.595, 13.685], [4.704, -4.663, 13.726], [6.444, -9.407, 13.729], [8.016, -7.09, 13.777], [6.33, -2.392, 13.807], [13.232, -1.267, 13.794], [15.093, -6.099, 13.768], [7.926, -5.196, 13.863], [6.245, -0.495, 13.812], [14.39, -2.79, 13.822], [16.18, -7.677, 13.892], [4.247, -6.566, 13.55], [2.46, -1.73, 13.636], [10.756, -4.278, 13.602], [12.481, -9.005, 13.648], [3.481, -8.155, 14.143], [1.664, -3.302, 14.249], [9.137, -3.599, 14.247], [10.873, -8.251, 14.227], [21.557, -17.077, 16.325], [20.35, -9.289, 16.185], [21.035, -13.249, 16.248], [22.664, -10.944, 16.21], [24.432, -8.688, 16.256], [23.364, -14.931, 16.192], [25.063, -12.578, 16.133], [26.852, -10.351, 16.298], [28.584, -8.178, 16.219], [25.672, -16.592, 16.128], [27.488, -14.348, 16.318], [29.196, -12.061, 16.226], [30.988, -9.852, 16.142], [29.806, -16.017, 16.15], [31.464, -13.716, 16.238], [18.641, -11.51, 16.328], [19.122, -15.438, 16.144], [15.944, -7.841, 18.208], [18.313, -9.512, 18.262], [18.9, -13.518, 18.244], [20.677, -11.226, 18.268], [22.422, -8.946, 18.232], [21.249, -15.157, 18.259], [23.038, -12.93, 18.233], [24.753, -10.662, 18.235], [26.517, -8.369, 18.267], [23.664, -16.867, 18.229], [25.376, -14.591, 18.194], [27.098, -12.335, 18.265], [28.917, -10.106, 18.266], [27.724, -16.302, 18.243], [29.49, -14.06, 18.263], [31.245, -11.772, 18.254], [31.845, -15.746, 18.227], [21.57, -17.142, 20.299], [20.362, -9.244, 20.299], [20.966, -13.193, 20.299], [22.718, -10.936, 20.299], [24.471, -8.68, 20.299], [23.323, -14.885, 20.299], [25.075, -12.629, 20.299], [26.827, -10.372, 20.299], [28.58, -8.116, 20.299], [25.679, -16.578, 20.299], [27.431, -14.321, 20.299], [29.184, -12.065, 20.299], [30.936, -9.808, 20.299], [29.788, -16.014, 20.299], [31.54, -13.757, 20.299], [18.61, -11.5, 20.299], [19.214, -15.449, 20.299], [15.951, -7.834, 22.337], [18.308, -9.526, 22.337], [18.912, -13.475, 22.337], [20.664, -11.218, 22.337], [22.416, -8.962, 22.337], [21.268, -15.167, 22.337], [23.02, -12.911, 22.337], [24.773, -10.654, 22.337], [26.525, -8.398, 22.337], [23.625, -16.86, 22.337], [25.377, -14.603, 22.337], [27.129, -12.347, 22.337], [28.882, -10.09, 22.337], [27.733, -16.296, 22.337], [29.486, -14.039, 22.337], [31.238, -11.783, 22.337], [31.842, -15.732, 22.337]]}, "run_times": ["search of a film's placings with PET-MAD (188 atoms): 313 s on 16 vCPUs (AMD EPYC).", "r²SCAN+rVV10 relaxation of a slab, 5 runs (68 to 188 atoms): 71 to 3,036 s each on 16 vCPUs (AMD EPYC, Intel Xeon).", "r²SCAN+rVV10 levels of a slab (188 atoms): 234 s on 16 vCPUs (AMD EPYC)."]}